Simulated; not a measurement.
{"formula": "BiScMoO6", "space_group": "P-31c", "property": "phonon spectrum", "method": {"name": "harmonic phonons by finite displacements in r²SCAN", "program": "Our DFT code for the forces and phonopy 4.13 for the interpolation, with our own scripts for the force constants and sums", "known_error": "In our tests of r²SCAN, 11 of 136 crystals with a measured structure had an imaginary mode, and in 7 crystals whose lowest mode was at 20i to 73i cm⁻¹, VASP's lay within 9 cm⁻¹ of it."}, "notes": ["The force constants are from frozen waves at 4 distinct wavevectors, on a superlattice that is at least 10 Å across.", "The LO–TO splitting is from Born charges and ε∞ found by perturbation theory in our DFT code with r²SCAN.", "The zone's boundary is listed only where a wave doubles the cell.", "The dispersion's lines are in the reciprocal axes of the conventional cell, and run from Γ up to the wave that doubles the primitive cell. A point with * is interpolated, which is least sure for the lowest branches, and can make a real mode imaginary. At ζ = 0 the longitudinal modes have their shift for that direction.", "A negative frequency is an imaginary one.", "The vibrations are calculated without spin–orbit coupling, which can shift them with such heavy atoms.", "The remaining notes are on the crystal's structure and ground state.", "With spin–orbit coupling a gap in r²SCAN is usually too narrow, so it needn't be nearer the real one than the gap without."], "caution": "Some of these results are doubtful; see the notes after them.", "values": {"has_imaginary_modes": true, "most_imaginary_frequency_cm-1": -132, "most_imaginary_at": "Γ", "highest_frequency_cm-1": 756, "optical_frequencies_at_gamma_cm-1": [-132, -49, -49, 77, 77, 103, 113, 113, 113, 136, 143, 163, 163, 197, 211, 211, 264, 264, 278, 285, 285, 306, 312, 312, 349, 350, 350, 352, 352, 415, 415, 424, 440, 440, 450, 458, 458, 464, 477, 477, 500, 500, 537, 537, 581, 584, 592, 592, 706, 741, 747], "frequencies_at_zone_boundary_cm-1": {"M": [-97, -66, -41, 39, 47, 77, 87, 88, 109, 113, 127, 145, 152, 160, 187, 199, 210, 216, 225, 241, 243, 245, 272, 282, 291, 301, 305, 342, 348, 350, 390, 400, 409, 429, 444, 445, 446, 458, 468, 470, 493, 496, 502, 505, 510, 515, 557, 571, 605, 619, 661, 694, 744, 753], "L": [9, 9, 36, 36, 56, 56, 90, 90, 117, 117, 120, 120, 162, 162, 184, 184, 223, 223, 232, 232, 260, 260, 282, 282, 285, 285, 324, 324, 351, 351, 411, 411, 420, 420, 432, 432, 440, 440, 474, 474, 480, 480, 502, 502, 514, 514, 572, 572, 612, 612, 676, 676, 749, 749], "A": [30, 30, 30, 30, 79, 79, 91, 91, 91, 91, 108, 108, 156, 156, 188, 188, 188, 188, 252, 252, 274, 274, 274, 274, 334, 334, 349, 349, 349, 349, 364, 364, 364, 364, 448, 448, 448, 448, 453, 453, 485, 485, 485, 485, 572, 572, 572, 572, 583, 583, 700, 700, 744, 744]}, "dispersion_cm-1": {"(ζ, 0, 0)": {"ζ = 0": [-132, -49, 0, 0, 0, 58, 77, 103, 113, 113, 113, 134, 136, 143, 163, 166, 197, 211, 211, 264, 278, 285, 285, 300, 306, 312, 346, 349, 350, 352, 352, 411, 415, 415, 424, 440, 450, 458, 458, 464, 470, 477, 500, 500, 537, 537, 581, 584, 592, 592, 706, 711, 741, 747], "ζ = 1/4*": [-61, -50, 20, 55, 58, 79, 85, 96, 102, 109, 118, 120, 141, 154, 163, 182, 183, 211, 232, 251, 271, 274, 280, 293, 315, 318, 327, 333, 344, 346, 376, 390, 412, 427, 429, 435, 444, 457, 466, 467, 474, 483, 487, 495, 516, 549, 569, 592, 597, 601, 684, 703, 746, 753], "ζ = 1/2": [-97, -66, -41, 39, 47, 77, 87, 88, 109, 113, 127, 145, 152, 160, 187, 199, 210, 216, 225, 241, 243, 245, 272, 282, 291, 301, 305, 342, 348, 350, 390, 400, 409, 429, 444, 445, 446, 458, 468, 470, 493, 496, 502, 505, 510, 515, 557, 571, 605, 619, 661, 694, 744, 753]}, "(ζ, ζ, 0)": {"ζ = 0": [-132, -49, 0, 0, 0, 58, 77, 103, 113, 113, 113, 134, 136, 143, 163, 166, 197, 211, 211, 264, 278, 285, 285, 300, 306, 312, 346, 349, 350, 352, 352, 411, 415, 415, 424, 440, 450, 458, 458, 464, 470, 477, 500, 500, 537, 537, 581, 584, 592, 592, 706, 711, 741, 747], "ζ = 1/3*": [6, 6, 17, 44, 55, 55, 111, 111, 114, 122, 134, 134, 155, 166, 166, 178, 231, 231, 244, 245, 245, 270, 270, 284, 284, 306, 306, 319, 350, 353, 399, 399, 410, 427, 427, 430, 437, 450, 473, 473, 473, 486, 496, 496, 518, 518, 563, 563, 627, 627, 660, 665, 754, 754], "ζ = 1/2": [-97, -66, -41, 39, 47, 77, 87, 88, 109, 113, 127, 145, 152, 160, 187, 199, 210, 216, 225, 241, 243, 245, 272, 282, 291, 301, 305, 342, 348, 350, 390, 400, 409, 429, 444, 445, 446, 458, 468, 470, 493, 496, 502, 505, 510, 515, 557, 571, 605, 619, 661, 694, 744, 753]}, "(0, 0, ζ)": {"ζ = 0": [-49, -49, 0, 0, 0, 77, 77, 101, 103, 113, 113, 136, 143, 151, 163, 163, 211, 211, 244, 264, 264, 278, 285, 285, 306, 312, 312, 349, 350, 350, 352, 352, 415, 415, 440, 440, 450, 457, 458, 458, 477, 477, 500, 500, 537, 537, 581, 584, 592, 592, 694, 706, 741, 747], "ζ = 1/4*": [-29, -29, 28, 28, 42, 77, 77, 101, 103, 107, 107, 118, 153, 153, 171, 171, 204, 204, 246, 266, 267, 267, 281, 281, 318, 326, 326, 345, 351, 351, 352, 352, 399, 399, 442, 442, 451, 455, 455, 456, 479, 479, 493, 493, 551, 551, 582, 584, 587, 587, 695, 704, 742, 747], "ζ = 1/2": [30, 30, 30, 30, 79, 79, 91, 91, 91, 91, 108, 108, 156, 156, 188, 188, 188, 188, 252, 252, 274, 274, 274, 274, 334, 334, 349, 349, 349, 349, 364, 364, 364, 364, 448, 448, 448, 448, 453, 453, 485, 485, 485, 485, 572, 572, 572, 572, 583, 583, 700, 700, 744, 744]}}, "density_of_states": {"bin_width_cm-1": 40, "percent_of_modes": [2, 5, 9, 6, 5, 4, 7, 7, 7, 3, 7, 10, 7, 3, 4, 3, 2, 2, 4], "percent_imaginary": 3.7}, "mean_frequency_cm-1": null, "zero_point_energy_meV_per_atom": null, "vibrational_entropy_J_per_K_mol_atoms": null, "isochoric_heat_capacity_J_per_K_mol_atoms": null}, "structure": {"cell": {"a": 5.303, "c": 9.745}, "sites": [["Bi", "2b", 0, 0, 0], ["Sc", "2c", "1/3", "2/3", 0.25], ["Mo", "2d", "2/3", "1/3", 0.25], ["O", "12i", 0.0238, 0.3769, 0.6398]], "relaxed_in": "r²SCAN", "starting_structure": "a calculated one from the Alexandria database"}, "ground_state": {"method": "r²SCAN", "program": "our DFT code", "energy_above_hull_meV_per_atom": 75, "magnetic_order": "none"}, "notes_on_the_results": {"notes": ["There are imaginary modes at 2 of the 4 wavevectors that were calculated. The lowest calculated mode is 132i cm⁻¹ at Γ. It has 40% of its kinetic energy on Sc, 36% on O and 16% on Bi, and moves the atoms mostly along c. Sc moves furthest. So the crystal would distort at 0 K, unless zero-point motion prevents it. Heat can make such a structure stable, which harmonic phonons can't show.", "The optical frequencies at Γ are without the shift of the longitudinal modes, which takes none above the highest.", "The sums over the modes don't count as values, since they need every mode to be real. With every imaginary mode, which is 3.7% of all, taken as a real one of the same size, the sums over the zone give a mean frequency of 335 cm⁻¹, a zero-point energy of 62.4 meV per atom, and at 298 K an entropy of 22.7 and a heat capacity of 19.5 J/(K·mol of atoms). The lowest gap in the spectrum runs from 627 to 636 cm⁻¹.", "The remaining notes are on the crystal's structure and ground state.", "At its size, the gap in r²SCAN is typically 20 to 40% too narrow, by our tests, and can be under half the real one."]}, "run_times": {"this_property": ["Our DFT code, r²SCAN single point (18 atoms, 144 k-points): 17 s on 4 vCPUs (AMD EPYC).", "Our DFT code, r²SCAN single point, 47 runs: from 16 s (18 atoms, 144 k-points) to 47 s (36 atoms, 72 k-points) on 16 vCPUs (AMD EPYC), summing to 26 min.", "Our DFT code, r²SCAN DFPT permittivity and Born charges with their ground state (18 atoms, 75 k-points, further k-points of its own for the field's response): 33 s on 16 vCPUs (AMD EPYC).", "phonopy, phonon spectrum and thermal properties from given force constants (18 atoms): 13 s on 4 vCPUs (Intel Xeon).", "phonopy, phonon density of states from given force constants (18 atoms): 5 s on 4 vCPUs (Intel Xeon).", "phonopy, phonon dispersion from given force constants (18 atoms): 2 s on 4 vCPUs (Intel Xeon).", "Together these used 7.2 vCPU-hours."]}}